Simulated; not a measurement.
{"formula": "Tm", "space_group": "P6_3/mmc", "property": "the elastic constants, and the bulk, shear and Young's moduli", "method": {"name": "small strains, starting from the crystal as relaxed in OFR2", "program": "VASP 6.6.1", "run_in": "OFR2", "as_run": ["VASP strained the relaxed crystal, in OFR2."], "in_general": "The cell is strained slightly along each independent direction, its atoms are relaxed, and the elastic constants are read from the stresses, in the ground state's own method and magnetic order. The moduli are Hill's means for a dense polycrystal at 0 K. They say how a perfect crystal gives at first, and nothing of when it yields or breaks. Our DFT code, VASP or ABINIT gives the forces and stresses, and our own scripts fit the constants to them. Outside our DFT code they also relax the atoms, and they correct VASP's stress for its cutoff.", "caveats": ["Our PAW files hold the 4f electrons of Tm in the core, as those of a trivalent ion, so its 4f moments and levels are left out unless a method treats that shell by name."]}, "notes": ["VASP strained the relaxed crystal, in OFR2."], "values": {"bulk_modulus_in_GPa": 48, "shear_modulus_in_GPa": 33, "Young's_modulus_in_GPa": 80}, "structure": {"cell": {"a": 3.525, "c": 5.461}, "sites": [["Tm", "2c", "1/3", "2/3", 0.25]], "relaxed_in": "OFR2", "starting_structure": "a measured one from the Crystallography Open Database"}, "notes_on_the_results": {"notes": ["Elastic constants in GPa (atoms relaxed under strains of about 2%, x along a and y in the plane of a and b): C₁₁ = 94.2, C₁₂ = 29.8, C₁₃ = 22.2, C₃₃ = 95.3, C₄₄ = 31.6.", "A polycrystal, by Hill's mean: bulk modulus 48.0 GPa, shear modulus 32.9 GPa, Young's modulus 80.4 GPa, Poisson's ratio 0.22."]}, "run_times": {"this_calculation": ["The learned potential PET-OMat, finite-difference Hessian to precondition DFT's relaxation, 4 runs (2 atoms): 1 to 9 s each on 4 vCPUs (AMD EPYC), summing to 19 s.", "VASP, OFR2 relaxation in a fixed cell for the elastic constants, 2 runs (2 atoms, 7,935 k-points, 1 step): 58 to 61 s each on 16 vCPUs (AMD EPYC).", "VASP, OFR2 relaxation in a fixed cell for the elastic constants, 2 runs (2 atoms, 7,935 k-points, 3 steps): 4.6 to 6.1 min each on 32 vCPUs (Intel Xeon).", "Together these used 6.3 vCPU-hours."]}}